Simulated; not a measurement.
{"step": "SiHCl* → SiH* + Cl*", "face": "NbSi₂(10-12)", "about": "Part of a network of reactions for the thermal atomic layer deposition of NbSi2 on itself. The slab was cut from the crystal at rev-vdW-DF2's lattice (a = 4.810, c = 6.607 Å), and is 7.6 Å thick, with its lowest 52% of atoms held and Si outermost. In rev-vdW-DF2 it had the lowest surface energy, by only 1 to 3%, of 24 endings of 6 low-index faces that aren't polar, each in its smallest cell, at chemical potentials midway between those of the film's equilibria with its two neighbouring solids. In rev-vdW-DF2's tests of this slab with Cl, CO and an adatom, a finer k-mesh than the energies' moved an energy of adsorption by up to 0.006 eV (0.5%), a wider cell (where the site was the same) by 0.01 eV (1.0%), and more held layers by 0.03 eV (2.5%), where the percentages are of those energies' mean size.", "method": "Plane-wave PAW DFT in our DFT code. rev-vdW-DF2 made the structures and vibrations, from starts that learned potentials proposed, and r²SCAN+rVV10, optB88-vdW and RPBE are single points on those structures. optB88-vdW is close kin to rev-vdW-DF2, so their agreement shows little, and RPBE has no dispersion, so it binds large fragments too weakly. A star marks what is adsorbed. Each fragment is alone in its cell on a clean face, where a film that grows is crowded and rough. Energies are electronic, with no zero-point energy unless they say so. The slab is Nb27Si60, with its lowest 45 atoms held, in a cell of 1.53 nm² by 22.5 Å, with a dipole correction. Its k-mesh is 2×2 shifted for structures and 3×3 shifted for energies, which are extrapolated from a Gaussian smearing of 0.2 eV. Each energy had a search for lower electronic states. rev-vdW-DF2's also tested for a magnet, and the other methods have spin only where it found one. Wavenumbers are with the slab held still, so by the reduced mass the stretch of a bond to one of its atoms is too low, by up to about half where that atom is much the lighter. Reactants and products are each at their lowest found, and apart, from runs that aren't among those timed here. Atoms count as bonded within 1.22 times the sum of their covalent radii plus 0.1 Å, and hollows of different stacking aren't told apart.", "search": "The learned potential PET-MAD began 18 scans and 40 guesses with the bonds half made, and refined the lowest, which it also tried at 24 other places. Another learned potential climbed from 32 copies of the lowest tops. DFT tried 3 of the lowest paths, and a lower one may exist. Moves between sites and conformers are taken to be faster than the step. One calculator jumped between all these structures, which is the likely cause of any warning on its trajectory's energy.", "known_errors": ["Against 15 barriers of small molecules on Ru, Rh, Ir and NiAl, derived from measurements (three are those of functionals that match molecular beams, one of them RPBE), the mean absolute error was 0.41 eV (46% of the mean size) in rev-vdW-DF2, 0.50 (55%) in r²SCAN+rVV10, 0.35 (39%) in optB88-vdW and 0.16 (18%) in RPBE. On average rev-vdW-DF2 put the 7 from the gas 0.56 eV (77%) too low, the 5 splittings on the surface 0.29 eV (31%) too low and the 3 recombinations 0.28 eV (22%) too high. In rev-vdW-DF2, 29 differences between them of over 0.2 eV (0.87 on average) were 58% off, and 86% had the right sign. So rev-vdW-DF2 missed our pass mark (0.2 eV and 25%, with differences under 50% off and 85% right in sign). RPBE met it. Trends between faces are barely tested. No measured case had a halogen, a precursor or a large ligand, or was on Mo or a silicide.", "A random 162 steps were searched again on PET-MAD alone, about three times as hard and from another seed. In rev-vdW-DF2 its top was over 0.1 eV lower (about 14% of a typical barrier) in 24, and that much higher in 11. Only 10 of the lower ones were converged saddles that lead to the products, and those were at most 0.5 eV lower.", "As a test of the program alone, VASP made r²SCAN+rVV10 single points on the same structures for 1099 steps of smaller fragments without spin. Its barriers differed from our DFT code's by a mean 0.004 eV (0.6% of their mean size), and by at most 0.03."], "outcome": "The top is a saddle that was converged on DFT's forces, with a negative curvature along its mode. DFT relaxations from its two sides gave the structures before and after it. Those could stop at 0.05 eV/Å, so either may be a shelf and no true minimum. The saddle's mode hardly changes the reacting Si–Cl distance, so it's mainly another motion, such as a turn, a slide or an approach to the slab.", "top_above_the_reactants_eV": {"rev-vdW-DF2": 0.37, "r²SCAN+rVV10": 0.44, "optB88-vdW": 0.33, "RPBE": 0.48, "range": "0.15 eV, 37% of their mean size (0.11 eV without RPBE)"}, "reaction_energy_eV": {"rev-vdW-DF2": -0.53, "r²SCAN+rVV10": -0.61, "optB88-vdW": -0.54, "RPBE": -0.33, "range": "0.28 eV, 56% of their mean size (0.08 eV without RPBE)", "signs": "agree"}, "rates": {"about": "By transition-state theory, at kT/h over the highest in free energy of the top and the two sides, with no tunnelling, diffusion or count of equivalent paths. Where two fragments meet, a constant is per site, and is to be multiplied by both coverages. The adsorbate's atoms vibrate harmonically on a rigid slab, with imaginary modes and those under 50 cm⁻¹ raised to that, which understates the entropy of what is loosely bound.", "°C": [200, 300, 400], "forward": {"rev-vdW-DF2_zero_point_change_to_the_top_eV": 0.0, "rev-vdW-DF2_prefactor_over_the_top_at_300_°C_per_s": "4.5e+12", "log10_rate_constant_per_s": {"rev-vdW-DF2": [8.6, 9.3, 9.8], "r²SCAN+rVV10": [7.9, 8.7, 9.3], "optB88-vdW": [9.1, 9.7, 10.2], "RPBE": [7.5, 8.4, 9.0], "range": [1.6, 1.3, 1.2], "range_without_RPBE": [1.2, 1.0, 0.9]}}, "backward": {"rev-vdW-DF2_zero_point_change_to_the_top_eV": 0.0, "rev-vdW-DF2_prefactor_over_the_top_at_300_°C_per_s": "1.0e+13", "log10_rate_constant_per_s": {"rev-vdW-DF2": [3.5, 5.1, 6.3], "r²SCAN+rVV10": [1.9, 3.8, 5.2], "optB88-vdW": [3.8, 5.5, 6.6], "RPBE": [4.5, 6.0, 7.0], "range": [2.6, 2.2, 1.8], "range_without_RPBE": [1.9, 1.7, 1.4]}}}, "in_rev-vdW-DF2": {"apart": {"SiHCl*": "Si to 2 Nb and 2 Si; H to 1 Nb", "Cl*": "Cl to 1 Nb and 1 Si", "SiH*": "Si to 2 Nb and 2 Si"}, "along_the_path": {"before": {"eV_against_the_top_on_the_structures_mesh": -0.01, "parting_Si1–Cl3_Å": 2.13, "bonded": "Si to 2 Nb and 2 Si"}, "top": {"eV_against_the_top_on_the_structures_mesh": 0.0, "parting_Si1–Cl3_Å": 2.16, "bonded": "Si to 2 Nb and 2 Si"}, "after": {"eV_against_the_top_on_the_structures_mesh": -0.64, "parting_Si1–Cl3_Å": 3.49, "bonded": "Si to 2 Nb and 2 Si; Cl to 2 Nb"}}, "at_the_top": {"bonds_to_the_slab_Å": {"Si1–Nb(s)": [2.69, 2.72], "Si1–Si(s)": [2.69, 2.79]}, "own_bonds_Å": {"Si1–H2": 1.5, "Si1–Cl3": 2.16}, "bader_charge_e": -0.35, "bader_charges_e": {"Si1": 0.98, "H2": -0.62, "Cl3": -0.71}, "work_function_eV": {"clean": 4.98, "with_it": 5.09}, "d_band_centre_of_the_bonded_atoms_when_clean_eV": 0.6, "largest_move_of_a_slab_atom_Å": 0.14, "wavenumbers_cm-1": "17i 53 103 177 222 407 508 760 2061", "structure_Å": "Si1 0.00 0.00 0.66; H2 0.14 1.19 1.57; Cl3 -0.06 -1.49 2.22; Nb(s) -1.65 -0.24 -1.49; Nb(s) 1.36 -1.40 -1.19; Si(s) -0.87 2.27 -0.72; Si(s) 2.23 1.03 -0.44"}}, "run_times": ["a search for a fragment's poses with the learned potential PET-MAD (90 atoms): 176 s on 16 vCPUs (AMD EPYC).", "a search for a step's saddles with the learned potential PET-MAD (90 atoms): 450 s on 16 vCPUs (AMD EPYC).", "rev-vdW-DF2 search for a saddle and its ends in our DFT code, with the learned potential PET-MAD choosing the steps, 2 runs (90 atoms): 446 to 2,535 s each on 16 vCPUs (AMD EPYC).", "rev-vdW-DF2 relaxation of a slab in our DFT code (87 atoms): 33 s on 16 vCPUs (AMD EPYC).", "rev-vdW-DF2 single point on a slab in our DFT code, with a search for lower electronic states, 3 runs (87 to 90 atoms): 16 to 244 s each on 16 vCPUs (AMD EPYC).", "r²SCAN+rVV10 single point on a slab in our DFT code, with a search for lower electronic states, 2 runs (87 to 90 atoms): 126 to 153 s each on 16 vCPUs (AMD EPYC).", "optB88-vdW single point on a slab in our DFT code, with a search for lower electronic states, 2 runs (87 to 90 atoms): 36 to 60 s each on 16 vCPUs (AMD EPYC).", "RPBE single point on a slab in our DFT code, with a search for lower electronic states, 2 runs (87 to 90 atoms): 31 to 56 s each on 16 vCPUs (AMD EPYC).", "searches for saddles and their ends with a learned potential, and not DFT (90 atoms): 19 s on one shared H100.", "rev-vdW-DF2 force constants of an adsorbate by finite differences in our DFT code (90 atoms): 355 s on 16 vCPUs (AMD EPYC)."]}